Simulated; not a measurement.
{"formula": "Rb4AgAuSb2", "space_group": "C2/m", "property": "Mössbauer parameters", "of": {"nucleus": "121Sb"}, "method": {"name": "r²SCAN+rVV10", "program": "dft", "known_error": "In our tests its isomer shifts missed 16 measured ones by 0.5 mm/s on average, and its quadrupole couplings missed 83 measured ones of various elements, three of them Sb's, by 10% in the median."}, "notes": ["The parameters are for atoms at rest. Velocities are for the γ ray of 37.13 keV. The coupling is eQVzz, for the ground level's tabulated quadrupole moment Q of −543 mb (Stone, IAEA, INDC(NDS)-0833, 2021).", "The isomer shift is against InSb, from the density at the nucleus by a straight line that is fitted to the measured shifts of 16 sites. In our tests that line put InSb itself at +0.47 mm/s, and not at zero. How well it ranks similar crystals hasn't been tested.", "Spin–orbit coupling is left out, which can move the gradients at and beside Au and Sb. In our tests it moved some heavy elements' by next to nothing, and Bi's in Bi₂Se₃ by over half.", "The remaining notes are on the crystal's structure and ground state.", "The gap in r²SCAN+rVV10 is typically 20 to 30% too narrow, by our tests."], "structure": {"cell": {"a": 8.196, "b": 10.88, "c": 6.551, "beta": 90.51}, "sites": [["Rb", "8j", 0.1587, 0.3308, 0.7459], ["Ag", "2a", 0, 0, 0], ["Au", "2c", 0, 0, 0.5], ["Sb", "4i", 0.258, 0, 0.7504]], "relaxed_in": "r²SCAN+rVV10", "starting_structure": "a calculated one from the Open Quantum Materials Database"}, "values": {"sites": {"Sb": {"isomer_shift_mm_per_s": 1.05, "quadrupole_coupling_mm_per_s": 5.1, "Vzz_1e21_V_per_m2": -11.6, "asymmetry": 0.71, "Vzz_axis": "along b"}}}, "ground_state": {"method": "r²SCAN+rVV10", "program": "dft", "energy_above_hull_meV_per_atom": 0, "magnetic_order": "none"}, "notes_on_the_results": {"notes": ["By Löwdin's projections, Sb's valence shell holds 1.74 s and 4.49 p electrons, of which the p orbital along the axis of Vzz holds 1.63 electrons, and the two across it 1.43 each on average. These counts move charge from anions to cations, so they compare only between sites with like neighbours, and to about 0.03 electron. In our tests such counts followed large changes of a gradient, but not always those of about 10%. In a few test crystals an s electron was worth about −19 mm/s of shift, and a p electron +1."]}, "run_times": {"this_property": ["r²SCAN+rVV10 single point with electric field gradients (8 atoms, 144 k-points): 40 s on 4 vCPUs (Intel Xeon).", "r²SCAN+rVV10 single point (8 atoms, 144 k-points): 50 s on 4 vCPUs (Intel Xeon).", "Together these used 6.0 vCPU-minutes."]}}